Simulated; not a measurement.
{"formula": "Nb2Ir2Au", "space_group": "P4/mbm", "property": "optical response and colour of a metal", "method": {"name": "r²SCAN", "program": "dft", "known_error": "In our tests on 21 metals, its reflectance near 633 nm missed the measured one by 4 percentage points in the median, but by 19 to 28 in copper, TiN and AuAl₂, and in an earlier test by 38 in VN."}, "notes": ["The spectrum is that of independent particles, without local fields or spin–orbit coupling. The free electrons' damping isn't calculated, but taken as 0.1 eV. The transitions between bands are smeared by 0.1 eV, and their lifetimes, which would smooth peaks and dips, are left out.", "A reflectance is a flat surface's at normal incidence, and the colour is that of its mirror reflection in daylight. They and ε are means over polarisations. The film is free-standing and has that mean ε, and the sunlight is AM1.5G. The sphere is far smaller than the wavelength, and a value for a range is a mean over photon energy.", "r²SCAN puts the filled d bands of Au too high, so any transitions from them begin too low, in a true metal by some tenths of an eV.", "The lowest plasmon is taken as the first energy at which ε₁ rises through zero with an ε₂ under 2, or under 5 if that zero is sharp. The strongest peak of energy loss can lie far higher. Over 8 eV ε₁ often grazes zero, so the plasmon can be many eV wide, and another zero could have counted. Its energy hasn't been tested against measurement."], "structure": {"cell": {"a": 7.602, "c": 2.923}, "sites": [["Nb", "4g", 0.1643, 0.6643, 0], ["Ir", "4h", 0.3682, 0.8682, 0.5], ["Au", "2b", 0, 0, 0.5]], "relaxed_in": "r²SCAN", "starting_structure": "a calculated one from the Alexandria database"}, "values": {"unscreened_plasma_energy_of_free_electrons_eV": 4.46, "least_unscreened_plasma_energy_over_polarisations_eV": 4.27, "polarisation_of_plasmon_and_onset": "along c", "lowest_plasmon_eV": 12.88, "interband_onset_eV": null, "reflectance_percent": {"450 nm": 53, "550 nm": 53, "633 nm": 52, "650 nm": 52}, "permittivity_at_633_nm": {"ε1": 8.1, "ε2": 23}, "interband_ε2": {"0.5 eV": 72, "0.75 eV": 50, "1 eV": 32, "1.25 eV": 24, "1.5 eV": 21, "2 eV": 23, "3 eV": 21, "5 eV": 16}, "colour_CIELAB": {"L*": 78, "a*": 0, "b*": 0, "C*": 1}, "sunlight_absorbed_by_an_opaque_piece_percent": 43, "daylight_through_a_10_nm_film_percent": 18, "width_of_hyperbolic_range_eV": 0.0, "absorption_of_a_small_sphere_in_water_um2_per_um3": {"400 to 700 nm": 9.7, "700 to 1350 nm": 5.2}, "mean_interband_ε2_from_800_to_2500_nm": 37}, "ground_state": {"method": "r²SCAN", "program": "dft", "energy_above_hull_meV_per_atom": 44, "magnetic_order": "none"}, "notes_on_the_results": {"notes": ["The free electrons' plasma energy is 4.46 eV (4.3 across c and 4.8 along c). The plasmon is given for light polarised along c, where the crystal conducts best. That polarisation's ε₁ first rises through zero at 1.14 eV, but with an ε₂ of 33 that is too damped to count as a plasmon. The lowest zero that is sharp, or has little loss, is the plasmon at 12.88 eV.", "For light polarised along c, the ε₂ of the transitions between bands is already over 1 at 0.3 eV, the lowest energy that is looked at, so no onset is given. A clear window, in which it stays under 1 just above the plasmon, is looked for only where the plasmon lies under 5 eV.", "At 633 nm, depending on the polarisation, it reflects 50% across c and 57% along c, a contrast of 7 points.", "The absorption of a small sphere of it in water has no strong, clear peak between 0.5 and 5 eV, but rises to 32 μm² per μm³ by 5 eV. The sphere's plasmon needs ε₁ near −3.5 and a small ε₂.", "From 3.32 eV to 4.25 eV, ε₁ is negative for one polarisation and positive for another, and that is the widest of several such stretches. But to count as hyperbolic it has to be larger in size than ε₂ in both, and no such range is 0.05 eV wide. Within that stretch it comes nearest at 3.92 eV, where ε is 4.1 + 19i across c and −3.1 + 18i along c."]}, "run_times": {"this_property": ["r²SCAN single point with independent-particle optics (10 atoms, 320 k-points, 160-point k-mesh for the optics, 174 bands, k·p interpolation between the k-points): 2.4 min on 4 vCPUs (Intel Xeon)."]}}